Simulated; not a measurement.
{"formula": "HgGaAlS4", "space_group": "I-4", "property": "band gap", "method": {"name": "HSE06, without phonons or spin–orbit coupling, but for the values that name the coupling", "program": "dft", "known_error": "In our tests on 150 semiconductors to which it gave 1 to 4 eV, HSE06 missed the measured gap by 0.3 eV on average, and was up to about 1 eV too narrow in ionic ones."}, "notes": ["The change that spin–orbit coupling makes to the gap is from HSE06 made self-consistent with it."], "structure": {"cell": {"a": 5.591, "c": 10.209}, "sites": [["Hg", "2a", 0, 0, 0], ["Ga", "2b", 0, 0, 0.5], ["Al", "2c", 0, 0.5, 0.25], ["S", "8g", 0.2237, 0.2333, 0.3629]], "relaxed_in": "r²SCAN", "starting_structure": "a calculated one from the Open Quantum Materials Database"}, "values": {"band_gap_eV": 2.85, "gap_type": "direct", "valence_top_at": "Γ", "conduction_bottom_at": "Γ", "least_direct_gap_eV": 2.85, "band_gap_with_spin_orbit_eV": 2.82, "least_direct_gap_with_spin_orbit_eV": 2.82}, "ground_state": {"method": "r²SCAN", "program": "dft", "energy_above_hull_meV_per_atom": 1, "band_gap_eV": 2.24, "band_gap_with_spin_orbit_eV": 2.22, "magnetic_order": "none"}, "run_times": {"this_property": ["HSE06 single point with band energies (7 atoms, 4×4×4 k-mesh, bands at 2 k-points): 11 s on 16 vCPUs (AMD EPYC).", "HSE06 single point (7 atoms, 3×3×3 k-mesh): 4 s on 16 vCPUs (AMD EPYC).", "HSE06+SOC single point (7 atoms, 3×3×3 k-mesh): 68 s on 16 vCPUs (Intel Xeon).", "Together these used 22 vCPU-minutes."]}}